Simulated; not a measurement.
{"material": "amorphous SiO₂/largely crystalline HfO₂ with an oxide layer of 50% Sc and 50% W", "family": "dipole layers between amorphous silica and largely crystalline hafnia", "design": {"dopant": "W", "codopant": "Sc", "share": 50}, "added_cations_1e14_per_cm2": {"Sc": 3.63, "W": 3.63}, "method": "Learned potentials made this structure. NEP89 quenched the two films, and PET-MAD relaxed them, and then, with every mass set to 25 u, melted the middle of the stack at 5000 K, held it at 3200 K for 4.5 ps, cooled it to 1400 K in 9 ps and then to 100 K, and relaxed it. r²SCAN at 500 eV (PAW, Γ point, dipole correction) then relaxed it for up to 12 steps, towards 0.12 eV/Å. Atoms tagged 0 stayed where the potentials put them, and those tagged 2 moved as one body. The undoped stacks' and crystalline oxides' values were calculated beforehand in the DFT code, with the same PAW files. A threshold shift is the vacuum step of a blank, which is the same stack with a layer of HfO₂, less this stack's.", "check_against_measurements": "This method missed its check: for six elements, differences between mean shifts were 0.32 V off, where 0.25 was allowed and predicting no change gives 0.44. That supports a large change's direction, and not its size. The other quantities are unchecked. Measured with Sc alone, in other stacks: −0.05 V for a whole film of its oxide, with fixed charge taken out (Adachi et al., ECS Transactions 11(4), 157, 2007). No measured shift was compared for W.", "limits": "There is no silicon channel, gate metal or fixed charge, and the layer was put at the interface by hand. The potentials have no explicit long-range electrostatics. PET-MAD's energies favour large dipoles more than r²SCAN's do, so it probably exaggerates differences between layers. The slab's free faces can set its gap. The melt's height is fixed by an assumed volume for each oxide, which the added thickness mostly repeats.", "note": "This is one small glass. Its step scatters from glass to glass by 0.6 to 1.2 V, depending on the layer, so only the mean of many is a prediction. A state's shares are as the DFT code divides it among the atoms, and another division would give other shares.", "zero_of_the_shifts": "The blank only adds HfO₂ to HfO₂, which should shift nothing, yet its vacuum step lies 0.26 ± 0.05 V from that of the stack with no layer, for an unknown cause. So the zero of these shifts is unsure by about that much, and those from the blank were mostly more negative than the measured ones. This layer's mean shift is negative from the blank and positive from the stack with no layer, so the calculation doesn't show which way it moves a threshold.", "threshold_shift_of_all_cells_V": {"mean": -0.121, "standard_error": 0.074, "cells": 128, "mean_from_the_stack_with_no_layer": 0.144}, "r2SCAN": {"vacuum_step_hafnia_less_silica_eV": -2.155, "slab_gap_eV": 3.976, "highest_filled_state_shares": {"O": 0.95, "Si": 0.01, "Hf": 0.02, "Sc": 0.01, "W": 0.0}, "lowest_empty_state_shares": {"O": 0.37, "Si": 0.02, "Hf": 0.0, "Sc": 0.07, "W": 0.54}, "threshold_shift_V": 1.053, "largest_force_left_eV_per_angstrom": 0.117, "dopants": {"Sc": {"effective_coordination_number": 5.29, "oxygen_bond_angstrom": 2.081, "share_of_its_oxygens_on_Si": 0.21, "share_of_its_oxygens_on_Hf": 0.47}, "W": {"effective_coordination_number": 4.15, "oxygen_bond_angstrom": 1.805, "share_of_its_oxygens_on_Si": 0.24, "share_of_its_oxygens_on_Hf": 0.24}}, "Si_O_Si_bridges": 42, "oxygens_on_one_Si": 12, "O_O_bonds": 0}, "structure_from_the_learned_potentials": {"cell_angstrom": [10.5, 10.5, 30.0], "elements": "O Si O Si O O Si Si O Si O Si O O O O Si O O O O Si Si O O O Si O O O O O Si O O O O Si O O O O Si O O Si Si Si O O O Si O O Si O O O O O O Si Si O O O O O Si Si Si Si O O O O O Hf O Hf O Hf O O O O Hf O O O Hf O O O Hf Hf O O O O O Hf O O O Hf O O O O O Hf Hf Hf Hf Hf Hf O O Hf O O O O Hf Hf O Hf O O Hf O Hf O O O O Hf Hf Hf O O O O Sc O O O O Sc Sc O O O W Sc O O O O O W O O O O W W O O", "tags": "11000111100000111010100001100110101010001001010000001100100111111111110012121112111122121221121111122122122212211212212221221212222211112212121111111111111111111111111111", "positions_angstrom": [[5.03, 8.751, 14.663], [6.148, 9.715, 13.963], [5.775, 4.204, 5.64], [0.482, 7.724, 6.284], [7.397, 4.171, 7.65], [2.228, 1.626, 10.775], [5.394, 9.213, 10.979], [5.16, 7.513, 15.672], [5.734, 9.82, 12.417], [7.151, 4.893, 6.204], [1.87, 5.605, 8.519], [2.647, 4.184, 8.529], [4.549, 8.046, 6.542], [10.038, 4.964, 7.515], [6.993, 2.672, 9.74], [6.873, 3.283, 12.375], [6.321, 6.611, 9.941], [0.224, 9.252, 5.739], [7.686, 7.532, 9.653], [6.677, 8.81, 7.654], [3.514, 1.744, 15.837], [1.114, 0.074, 6.192], [10.056, 5.0, 5.884], [2.691, 8.866, 8.445], [0.391, 0.531, 7.56], [1.286, 4.23, 14.636], [1.401, 4.228, 13.017], [0.072, 7.45, 7.859], [1.223, 1.496, 5.411], [10.385, 6.066, 10.108], [9.14, 6.201, 14.426], [8.544, 4.627, 5.38], [2.498, 8.92, 10.036], [0.797, 4.043, 5.404], [2.79, 3.474, 12.63], [3.434, 2.932, 5.695], [6.558, 9.886, 10.01], [5.918, 7.465, 7.173], [4.088, 4.281, 7.794], [10.306, 6.548, 5.402], [6.498, 6.642, 15.402], [8.363, 1.619, 7.745], [0.286, 5.98, 8.54], [2.718, 3.99, 10.099], [2.669, 10.062, 6.245], [6.239, 3.502, 10.928], [9.507, 0.617, 8.368], [7.537, 9.067, 9.0], [5.611, 6.534, 8.465], [2.092, 7.518, 6.232], [8.942, 9.605, 8.472], [4.738, 3.371, 6.598], [0.345, 0.743, 12.308], [10.045, 1.226, 9.817], [7.131, 2.637, 8.135], [1.788, 3.089, 7.657], [10.182, 7.75, 12.156], [5.706, 2.26, 7.368], [6.842, 6.506, 6.236], [6.044, 0.72, 14.578], [3.853, 9.584, 10.634], [3.171, 2.885, 11.16], [3.75, 5.786, 17.257], [6.285, 5.092, 10.509], [8.575, 5.066, 17.077], [2.041, 7.531, 10.753], [5.42, 7.593, 10.885], [1.206, 9.831, 10.289], [0.818, 0.806, 10.759], [0.72, 6.778, 11.322], [1.808, 2.898, 6.02], [3.081, 8.616, 6.879], [7.311, 0.048, 18.996], [1.997, 8.928, 24.616], [7.566, 2.967, 19.355], [5.497, 8.926, 24.612], [5.279, 7.791, 20.222], [1.844, 9.24, 19.009], [3.151, 6.8, 18.41], [3.748, 2.529, 24.179], [2.057, 7.876, 20.518], [3.812, 1.178, 20.418], [7.404, 8.041, 18.883], [1.815, 5.334, 20.927], [3.75, 3.998, 22.788], [7.249, 3.997, 22.797], [5.657, 4.072, 19.292], [2.006, 6.485, 24.561], [7.648, 6.878, 12.329], [0.247, 4.001, 22.8], [7.246, 2.524, 24.183], [8.99, 8.008, 20.856], [5.546, 10.49, 20.878], [8.996, 6.484, 24.568], [3.67, 6.473, 20.414], [0.42, 1.35, 20.484], [2.253, 2.275, 19.689], [10.36, 8.62, 14.741], [3.733, 10.142, 18.999], [2.001, 3.677, 24.608], [7.251, 1.272, 22.597], [5.681, 9.309, 18.81], [3.755, 6.526, 22.602], [0.239, 1.275, 22.602], [7.641, 8.968, 14.047], [5.5, 5.116, 23.085], [0.245, 9.247, 22.803], [7.25, 6.525, 22.606], [7.251, 5.517, 19.061], [3.746, 9.246, 22.796], [8.995, 3.676, 24.616], [9.053, 4.366, 18.989], [1.733, 4.16, 19.058], [3.748, 7.778, 24.189], [7.281, 6.653, 17.242], [0.247, 7.78, 24.196], [8.997, 5.116, 23.092], [2.037, 0.091, 20.972], [5.498, 1.232, 24.548], [7.247, 7.777, 24.193], [3.746, 1.272, 22.597], [9.027, 0.428, 20.911], [7.249, 9.244, 22.798], [5.498, 6.482, 24.562], [0.209, 6.82, 20.496], [0.246, 2.528, 24.186], [4.924, 2.375, 18.126], [5.498, 10.36, 23.079], [0.249, 6.527, 22.611], [8.995, 8.928, 24.62], [1.996, 10.364, 23.085], [5.494, 3.674, 24.609], [7.215, 6.86, 20.575], [0.654, 6.422, 16.249], [5.363, 2.51, 20.653], [8.973, 5.408, 20.882], [1.995, 1.236, 24.553], [8.995, 10.364, 23.086], [7.129, 1.349, 20.489], [2.0, 5.117, 23.086], [0.288, 0.085, 18.972], [8.993, 1.234, 24.56], [0.17, 3.277, 12.501], [5.606, 5.379, 20.975], [9.017, 9.348, 19.338], [3.825, 6.59, 15.822], [2.784, 4.454, 17.184], [0.098, 8.091, 18.811], [5.514, 7.998, 17.217], [9.961, 4.723, 15.707], [1.854, 2.926, 16.048], [4.759, 2.764, 11.006], [1.562, 9.092, 16.965], [6.297, 2.904, 15.845], [10.106, 1.848, 13.643], [7.193, 2.429, 14.06], [10.389, 3.144, 19.91], [5.614, 0.025, 17.058], [8.555, 0.987, 13.53], [0.66, 1.46, 15.007], [3.706, 4.561, 19.595], [0.135, 8.082, 16.395], [0.223, 5.551, 18.932], [9.085, 3.198, 14.589], [8.848, 8.018, 16.861], [1.25, 5.686, 12.388], [8.766, 7.584, 13.39], [5.175, 1.644, 16.48], [0.4, 3.501, 17.273], [5.289, 5.308, 17.606]]}, "structure_after_r2SCAN": {"cell_angstrom": [10.5, 10.5, 30.0], "elements": "O Si O Si O O Si Si O Si O Si O O O O Si O O O O Si Si O O O Si O O O O O Si O O O O Si O O O O Si O O Si Si Si O O O Si O O Si O O O O O O Si Si O O O O O Si Si Si Si O O O O O Hf O Hf O Hf O O O O Hf O O O Hf O O O Hf Hf O O O O O Hf O O O Hf O O O O O Hf Hf Hf Hf Hf Hf O O Hf O O O O Hf Hf O Hf O O Hf O Hf O O O O Hf Hf Hf O O O O Sc O O O O Sc Sc O O O W Sc O O O O O W O O O O W W O O", "tags": "11000111100000111010100001100110101010001001010000001100100111111111110012121112111122121221121111122122122212211212212221221212222211112212121111111111111111111111111111", "positions_angstrom": [[5.074, 8.636, 14.697], [6.182, 9.606, 13.994], [5.775, 4.204, 5.64], [0.482, 7.724, 6.284], [7.397, 4.171, 7.65], [2.25, 1.635, 10.753], [5.407, 9.175, 11.003], [5.181, 7.427, 15.743], [5.758, 9.76, 12.454], [7.151, 4.893, 6.204], [1.87, 5.605, 8.519], [2.647, 4.184, 8.529], [4.549, 8.046, 6.542], [10.038, 4.964, 7.515], [6.994, 2.652, 9.737], [6.928, 3.231, 12.372], [6.336, 6.59, 9.936], [0.224, 9.252, 5.739], [7.69, 7.524, 9.646], [6.677, 8.81, 7.654], [3.632, 1.757, 15.735], [1.114, 0.074, 6.192], [10.056, 5.0, 5.884], [2.691, 8.866, 8.445], [0.391, 0.531, 7.56], [1.29, 4.236, 14.654], [1.391, 4.212, 13.032], [0.072, 7.45, 7.859], [1.223, 1.496, 5.411], [10.38, 6.053, 10.109], [9.168, 6.095, 14.501], [8.544, 4.627, 5.38], [2.505, 8.905, 10.036], [0.797, 4.043, 5.404], [2.782, 3.463, 12.64], [3.434, 2.932, 5.695], [6.558, 9.862, 10.03], [5.918, 7.465, 7.173], [4.088, 4.281, 7.794], [10.306, 6.548, 5.402], [6.497, 6.51, 15.523], [8.363, 1.619, 7.745], [0.286, 5.98, 8.54], [2.738, 3.999, 10.101], [2.669, 10.062, 6.245], [6.267, 3.485, 10.94], [9.507, 0.617, 8.368], [7.537, 9.067, 9.0], [5.611, 6.534, 8.465], [2.092, 7.518, 6.232], [8.942, 9.605, 8.472], [4.738, 3.371, 6.598], [0.396, 0.732, 12.295], [10.056, 1.224, 9.815], [7.131, 2.637, 8.135], [1.788, 3.089, 7.657], [10.178, 7.692, 12.198], [5.706, 2.26, 7.368], [6.842, 6.506, 6.236], [6.118, 0.593, 14.654], [3.866, 9.539, 10.657], [3.184, 2.895, 11.165], [3.722, 5.769, 17.384], [6.315, 5.073, 10.509], [8.585, 4.934, 17.234], [2.024, 7.526, 10.758], [5.456, 7.558, 10.913], [1.226, 9.835, 10.277], [0.845, 0.81, 10.737], [0.718, 6.753, 11.324], [1.808, 2.898, 6.02], [3.081, 8.616, 6.879], [7.242, -0.117, 19.153], [1.925, 8.726, 24.773], [7.492, 2.814, 19.548], [5.425, 8.724, 24.769], [5.221, 7.619, 20.359], [1.789, 9.009, 19.167], [3.132, 6.782, 18.551], [3.676, 2.327, 24.335], [2.001, 7.673, 20.72], [3.715, 0.938, 20.61], [7.33, 7.87, 19.026], [1.76, 5.122, 21.081], [3.678, 3.796, 22.944], [7.177, 3.795, 22.953], [5.585, 3.929, 19.38], [1.934, 6.283, 24.717], [7.674, 6.718, 12.388], [0.175, 3.799, 22.956], [7.174, 2.322, 24.339], [8.909, 7.796, 21.01], [5.481, 10.312, 21.067], [8.924, 6.282, 24.724], [3.6, 6.304, 20.565], [0.35, 1.15, 20.619], [2.211, 2.095, 19.87], [10.357, 8.489, 14.826], [3.674, 9.953, 19.163], [1.929, 3.475, 24.765], [7.179, 1.07, 22.753], [5.621, 9.171, 18.893], [3.683, 6.324, 22.759], [0.168, 1.073, 22.758], [7.664, 8.852, 14.071], [5.428, 4.914, 23.241], [0.173, 9.045, 22.959], [7.178, 6.323, 22.762], [7.203, 5.36, 19.21], [3.674, 9.044, 22.952], [8.923, 3.474, 24.773], [8.972, 4.202, 19.174], [1.68, 3.945, 19.103], [3.676, 7.576, 24.346], [7.246, 6.499, 17.381], [0.175, 7.578, 24.352], [8.925, 4.915, 23.249], [1.943, -0.131, 21.13], [5.426, 1.031, 24.705], [7.175, 7.575, 24.349], [3.674, 1.07, 22.753], [8.955, 0.237, 21.063], [7.177, 9.042, 22.954], [5.427, 6.28, 24.718], [0.164, 6.598, 20.661], [0.174, 2.327, 24.343], [4.958, 2.46, 18.015], [5.426, 10.158, 23.236], [0.177, 6.325, 22.767], [8.923, 8.726, 24.777], [1.924, 10.162, 23.242], [5.423, 3.472, 24.766], [7.113, 6.695, 20.724], [0.612, 6.291, 16.402], [5.234, 2.294, 20.643], [8.922, 5.188, 21.048], [1.923, 1.035, 24.71], [8.924, 10.162, 23.242], [7.048, 1.17, 20.637], [1.928, 4.915, 23.243], [0.233, -0.124, 19.134], [8.921, 1.032, 24.716], [0.165, 3.258, 12.525], [5.535, 5.186, 21.128], [8.962, 9.138, 19.489], [3.818, 6.557, 15.942], [2.788, 4.428, 17.272], [0.059, 7.879, 19.026], [5.54, 7.951, 17.27], [9.954, 4.601, 15.812], [1.967, 2.923, 16.006], [4.775, 2.779, 11.04], [1.481, 8.949, 17.124], [6.462, 2.788, 15.855], [10.172, 1.794, 13.658], [7.259, 2.328, 14.048], [10.322, 2.904, 19.933], [5.556, -0.011, 17.202], [8.637, 0.889, 13.58], [0.77, 1.433, 14.994], [3.635, 4.448, 19.667], [0.086, 7.958, 16.481], [0.185, 5.337, 19.085], [9.127, 3.124, 14.61], [8.827, 7.922, 17.027], [1.262, 5.66, 12.378], [8.78, 7.455, 13.436], [5.253, 1.586, 16.464], [0.524, 3.341, 17.287], [5.267, 5.31, 17.765]]}, "run_times": ["melt and quench of 2 cells with the learned potential PET-MAD, 64 runs (170 atoms): 4,254 to 5,451 s each on 4 vCPUs (AMD EPYC).", "r²SCAN relaxation, 128 runs (170 atoms): 150 to 1,060 s each on 16 vCPUs (AMD EPYC, Intel Xeon).", "HSE06 single point, 4 runs (170 atoms): 448 to 1,343 s each on 16 vCPUs (AMD EPYC, Intel Xeon)."]}